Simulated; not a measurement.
{"series": "A free film of ZrO2 with faces that come from the fluorite cube's {111}, 2 layers of cations thick, at its crystal's own lattice, with 4 × (O replaced by 2 F) on each face of the cell", "what_changes": "the phase and its face", "about": "These values are gathered from the members' own records, and the series may have further members that aren't given here. A pair of members is compared in the methods that have both. The methods disagree on it if two put it in opposite orders, each by more than any stated margin, and it's otherwise too close to tell if one is within that margin. Signs are counted likewise. A percentage is null where the mean size is within the margin. Agreement between methods doesn't show that they're right.", "quantities": [{"quantity": "the mean surface energy of its two faces, against free HF and H2O at 0 K, in J/m²", "methods_and_checks": ["Single points, in VASP unless another code is named, on r²SCAN+rVV10 structures that the learned potential PET-MAD searched, at 0 K with static nuclei. One-shot HSE06 is HSE06's energy and levels on r²SCAN+rVV10's orbitals, without self-consistency. It hasn't been checked against measurements. A search with twice the effort, from another seed, found a lower form, by over 0.02 J/m², in 3 of 34 films with an ending or moved ions that keep their phase. The largest gain was 0.09 J/m², or 8% of their mean surface energy. The records give the forms so found, but a film with no such start may have missed as much."], "members": [{"member": "monoclinic (P2₁/c), (-111)", "note": "It lies on another cut of the crystal than the one that breaks the fewest bonds, on which it ended higher or left its phase. Its cut leaves part of a rumpled layer on each face, so each of its layers here joins parts of two. Like films may lie on either cut, and a difference between them can be mainly due to that. The bare film that its change counts from lies on another cut of the crystal, so that change includes rearranging the film from one cut to the other. Its cut leaves two unlike faces.", "r²SCAN+rVV10": -1.157, "r²SCAN": -1.293, "PBEsol": -1.071, "LDA": -1.189, "one-shot HSE06": -1.138, "HSE06": -1.146}, {"member": "monoclinic (P2₁/c), (111)", "note": "A film that we count as having left this phase is 0.14 J/m² lower in r²SCAN+rVV10. Any faces with which it leaves its phase are passed over, so its faces needn't be those that it has at other thicknesses.", "r²SCAN+rVV10": -0.819, "r²SCAN": -0.92, "PBEsol": -0.715, "LDA": -0.872, "one-shot HSE06": -0.736, "HSE06": -0.743}, {"member": "polar orthorhombic (Pca2₁), (111)", "note": "It narrowly fails our marks, and is counted as having left its phase, though it may only be a distorted form of that."}, {"member": "tetragonal (P4₂/nmc), (101)", "note": "It has left its phase, as it was cut."}], "agreement": {"margin": 0.02, "all methods": {"on_each_member's_sign": {"agree": 2, "disagree": 0}, "on_each_pair's_order": {"agree": 1, "disagree": 0}}, "r²SCAN against r²SCAN+rVV10": {"on_each_member's_sign": {"agree": 2, "disagree": 0}, "on_each_pair's_order": {"agree": 1, "disagree": 0}, "mean_difference": -0.118, "mean_absolute_difference_as_percent_of_the_mean_size": 12.0, "mean_absolute_difference_in_changes_between_members_as_percent_of_their_mean_size": 10.4}, "PBEsol against r²SCAN+rVV10": {"on_each_member's_sign": {"agree": 2, "disagree": 0}, "on_each_pair's_order": {"agree": 1, "disagree": 0}, "mean_difference": 0.095, "mean_absolute_difference_as_percent_of_the_mean_size": 9.6, "mean_absolute_difference_in_changes_between_members_as_percent_of_their_mean_size": 5.3}, "LDA against r²SCAN+rVV10": {"on_each_member's_sign": {"agree": 2, "disagree": 0}, "on_each_pair's_order": {"agree": 1, "disagree": 0}, "mean_difference": -0.0425, "mean_absolute_difference_as_percent_of_the_mean_size": 4.3, "mean_absolute_difference_in_changes_between_members_as_percent_of_their_mean_size": 6.2}, "one-shot HSE06 against r²SCAN+rVV10": {"on_each_member's_sign": {"agree": 2, "disagree": 0}, "on_each_pair's_order": {"agree": 1, "disagree": 0}, "mean_difference": 0.051, "mean_absolute_difference_as_percent_of_the_mean_size": 5.2, "mean_absolute_difference_in_changes_between_members_as_percent_of_their_mean_size": 18.9}, "HSE06 against r²SCAN+rVV10": {"on_each_member's_sign": {"agree": 2, "disagree": 0}, "on_each_pair's_order": {"agree": 1, "disagree": 0}, "mean_difference": 0.0435, "mean_absolute_difference_as_percent_of_the_mean_size": 4.4, "mean_absolute_difference_in_changes_between_members_as_percent_of_their_mean_size": 19.2}}}, {"quantity": "the film's energy over the compound's usual crystal, against free HF and H2O at 0 K, in meV per cation", "methods_and_checks": ["Single points, in VASP unless another code is named, on r²SCAN+rVV10 structures that the learned potential PET-MAD searched, at 0 K with static nuclei. One-shot HSE06 is HSE06's energy and levels on r²SCAN+rVV10's orbitals, without self-consistency. It hasn't been checked against measurements. A search with twice the effort, from another seed, found a lower form, by over 0.02 J/m², in 3 of 34 films with an ending or moved ions that keep their phase. The largest gain was 0.09 J/m², or 8% of their mean surface energy. The records give the forms so found, but a film with no such start may have missed as much."], "members": [{"member": "monoclinic (P2₁/c), (-111)", "note": "It lies on another cut of the crystal than the one that breaks the fewest bonds, on which it ended higher or left its phase. Its cut leaves part of a rumpled layer on each face, so each of its layers here joins parts of two. Like films may lie on either cut, and a difference between them can be mainly due to that. The bare film that its change counts from lies on another cut of the crystal, so that change includes rearranging the film from one cut to the other. Its cut leaves two unlike faces.", "r²SCAN+rVV10": -801.0, "r²SCAN": -895.3, "PBEsol": -741.6, "LDA": -823.5, "one-shot HSE06": -788.4, "HSE06": -793.5}, {"member": "monoclinic (P2₁/c), (111)", "note": "A film that we count as having left this phase is 0.14 J/m² lower in r²SCAN+rVV10. Any faces with which it leaves its phase are passed over, so its faces needn't be those that it has at other thicknesses.", "r²SCAN+rVV10": -631.1, "r²SCAN": -709.6, "PBEsol": -551.1, "LDA": -672.3, "one-shot HSE06": -567.6, "HSE06": -573.2}, {"member": "polar orthorhombic (Pca2₁), (111)", "note": "It narrowly fails our marks, and is counted as having left its phase, though it may only be a distorted form of that.", "r²SCAN+rVV10": -767.2, "r²SCAN": -838.2, "PBEsol": -665.6, "LDA": -800.2, "one-shot HSE06": -687.7, "HSE06": -692.9}, {"member": "tetragonal (P4₂/nmc), (101)", "note": "It has left its phase, as it was cut.", "r²SCAN+rVV10": -842.4, "r²SCAN": -935.1, "PBEsol": -748.9, "LDA": -865.9, "one-shot HSE06": -827.5, "HSE06": -832.9}], "agreement": {"margin": 3.0, "all methods": {"on_each_member's_sign": {"agree": 4, "disagree": 0}, "on_each_pair's_order": {"agree": 6, "disagree": 0}}, "r²SCAN against r²SCAN+rVV10": {"on_each_member's_sign": {"agree": 4, "disagree": 0}, "on_each_pair's_order": {"agree": 6, "disagree": 0}, "mean_difference": -84.1, "mean_absolute_difference_as_percent_of_the_mean_size": 11.1, "mean_absolute_difference_in_changes_between_members_as_percent_of_their_mean_size": 12.6}, "PBEsol against r²SCAN+rVV10": {"on_each_member's_sign": {"agree": 4, "disagree": 0}, "on_each_pair's_order": {"agree": 6, "disagree": 0}, "mean_difference": 83.6, "mean_absolute_difference_as_percent_of_the_mean_size": 11.0, "mean_absolute_difference_in_changes_between_members_as_percent_of_their_mean_size": 21.0}, "LDA against r²SCAN+rVV10": {"on_each_member's_sign": {"agree": 4, "disagree": 0}, "on_each_pair's_order": {"agree": 6, "disagree": 0}, "mean_difference": -30.0, "mean_absolute_difference_as_percent_of_the_mean_size": 4.0, "mean_absolute_difference_in_changes_between_members_as_percent_of_their_mean_size": 9.8}, "one-shot HSE06 against r²SCAN+rVV10": {"on_each_member's_sign": {"agree": 4, "disagree": 0}, "on_each_pair's_order": {"agree": 6, "disagree": 0}, "mean_difference": 42.6, "mean_absolute_difference_as_percent_of_the_mean_size": 5.6, "mean_absolute_difference_in_changes_between_members_as_percent_of_their_mean_size": 37.3}, "HSE06 against r²SCAN+rVV10": {"on_each_member's_sign": {"agree": 4, "disagree": 0}, "on_each_pair's_order": {"agree": 6, "disagree": 0}, "mean_difference": 37.3, "mean_absolute_difference_as_percent_of_the_mean_size": 4.9, "mean_absolute_difference_in_changes_between_members_as_percent_of_their_mean_size": 37.3}}}, {"quantity": "the film's gap, in eV", "methods_and_checks": ["Single points, in VASP unless another code is named, on r²SCAN+rVV10 structures that the learned potential PET-MAD searched, at 0 K with static nuclei. One-shot HSE06 is HSE06's energy and levels on r²SCAN+rVV10's orbitals, without self-consistency. The crystals' ionisation energies in HSE06, one-shot or self-consistent, against 9 from photoemission on oxides and GaN: 7% off on average (our mark is 10%), and 3 are too large in size; the changes between them are 71% off (mark 50%), and 24 of 27 go the right way. This missed our marks. A search with twice the effort, from another seed, found a lower form, by over 0.02 J/m², in 3 of 34 films with an ending or moved ions that keep their phase. The largest gain was 0.09 J/m², or 8% of their mean surface energy. The records give the forms so found, but a film with no such start may have missed as much. One-shot gaps are wider than self-consistent ones by 10% in TiO2, 32% in CeO2, and within 5% of them in our other compounds that had both."], "members": [{"member": "monoclinic (P2₁/c), (-111)", "note": "It lies on another cut of the crystal than the one that breaks the fewest bonds, on which it ended higher or left its phase. Its cut leaves part of a rumpled layer on each face, so each of its layers here joins parts of two. Like films may lie on either cut, and a difference between them can be mainly due to that. The bare film that its change counts from lies on another cut of the crystal, so that change includes rearranging the film from one cut to the other. Its cut leaves two unlike faces.", "r²SCAN+rVV10": 5.09, "one-shot HSE06": 6.35, "HSE06": 6.26}, {"member": "monoclinic (P2₁/c), (111)", "note": "A film that we count as having left this phase is 0.14 J/m² lower in r²SCAN+rVV10. Any faces with which it leaves its phase are passed over, so its faces needn't be those that it has at other thicknesses.", "r²SCAN+rVV10": 4.89, "one-shot HSE06": 6.24, "HSE06": 6.14}, {"member": "polar orthorhombic (Pca2₁), (111)", "note": "It narrowly fails our marks, and is counted as having left its phase, though it may only be a distorted form of that.", "r²SCAN+rVV10": 5.0, "one-shot HSE06": 6.35, "HSE06": 6.22}, {"member": "tetragonal (P4₂/nmc), (101)", "note": "It has left its phase, as it was cut.", "r²SCAN+rVV10": 5.28, "one-shot HSE06": 6.61, "HSE06": 6.51}], "agreement": {"margin": 0.05, "all methods": {"on_each_member's_sign": {"agree": 4, "disagree": 0}, "on_each_pair's_order": {"agree": 5, "disagree": 0, "too_close_to_tell": 1}}, "one-shot HSE06 against r²SCAN+rVV10": {"on_each_member's_sign": {"agree": 4, "disagree": 0}, "on_each_pair's_order": {"agree": 5, "disagree": 0, "too_close_to_tell": 1}, "mean_difference": 1.32, "mean_absolute_difference_as_percent_of_the_mean_size": 26.1, "mean_absolute_difference_in_changes_between_members_as_percent_of_their_mean_size": 23.0}, "HSE06 against r²SCAN+rVV10": {"on_each_member's_sign": {"agree": 4, "disagree": 0}, "on_each_pair's_order": {"agree": 5, "disagree": 0, "too_close_to_tell": 1}, "mean_difference": 1.22, "mean_absolute_difference_as_percent_of_the_mean_size": 24.0, "mean_absolute_difference_in_changes_between_members_as_percent_of_their_mean_size": 19.8}}}, {"quantity": "the crystal's ionisation energy through the film's faces, as their mean, in eV", "methods_and_checks": ["Single points, in VASP unless another code is named, on r²SCAN+rVV10 structures that the learned potential PET-MAD searched, at 0 K with static nuclei. One-shot HSE06 is HSE06's energy and levels on r²SCAN+rVV10's orbitals, without self-consistency. The crystals' ionisation energies in HSE06, one-shot or self-consistent, against 9 from photoemission on oxides and GaN: 7% off on average (our mark is 10%), and 3 are too large in size; the changes between them are 71% off (mark 50%), and 24 of 27 go the right way. This missed our marks. A search with twice the effort, from another seed, found a lower form, by over 0.02 J/m², in 3 of 34 films with an ending or moved ions that keep their phase. The largest gain was 0.09 J/m², or 8% of their mean surface energy. The records give the forms so found, but a film with no such start may have missed as much. One-shot gaps are wider than self-consistent ones by 10% in TiO2, 32% in CeO2, and within 5% of them in our other compounds that had both."], "members": [{"member": "monoclinic (P2₁/c), (-111)", "note": "It lies on another cut of the crystal than the one that breaks the fewest bonds, on which it ended higher or left its phase. Its cut leaves part of a rumpled layer on each face, so each of its layers here joins parts of two. Like films may lie on either cut, and a difference between them can be mainly due to that. The bare film that its change counts from lies on another cut of the crystal, so that change includes rearranging the film from one cut to the other. Its cut leaves two unlike faces.", "r²SCAN+rVV10": 9.91, "one-shot HSE06": 10.64, "HSE06": 10.8}, {"member": "monoclinic (P2₁/c), (111)", "note": "A film that we count as having left this phase is 0.14 J/m² lower in r²SCAN+rVV10. Any faces with which it leaves its phase are passed over, so its faces needn't be those that it has at other thicknesses.", "r²SCAN+rVV10": 10.02, "one-shot HSE06": 10.75, "HSE06": 10.89}, {"member": "polar orthorhombic (Pca2₁), (111)", "note": "It narrowly fails our marks, and is counted as having left its phase, though it may only be a distorted form of that."}, {"member": "tetragonal (P4₂/nmc), (101)", "note": "It has left its phase, as it was cut."}], "agreement": {"margin": 0.05, "all methods": {"on_each_member's_sign": {"agree": 2, "disagree": 0}, "on_each_pair's_order": {"agree": 1, "disagree": 0}}, "one-shot HSE06 against r²SCAN+rVV10": {"on_each_member's_sign": {"agree": 2, "disagree": 0}, "on_each_pair's_order": {"agree": 1, "disagree": 0}, "mean_difference": 0.73, "mean_absolute_difference_as_percent_of_the_mean_size": 7.3, "mean_absolute_difference_in_changes_between_members_as_percent_of_their_mean_size": 0.0}, "HSE06 against r²SCAN+rVV10": {"on_each_member's_sign": {"agree": 2, "disagree": 0}, "on_each_pair's_order": {"agree": 1, "disagree": 0}, "mean_difference": 0.88, "mean_absolute_difference_as_percent_of_the_mean_size": 8.8, "mean_absolute_difference_in_changes_between_members_as_percent_of_their_mean_size": 18.2}}}, {"quantity": "the energy of the change from the bare film, against free HF and H2O at 0 K, in eV for each (O replaced by 2 F)", "methods_and_checks": ["Single points, in VASP unless another code is named, on r²SCAN+rVV10 structures that the learned potential PET-MAD searched, at 0 K with static nuclei. One-shot HSE06 is HSE06's energy and levels on r²SCAN+rVV10's orbitals, without self-consistency. It hasn't been checked against measurements. A search with twice the effort, from another seed, found a lower form, by over 0.02 J/m², in 3 of 34 films with an ending or moved ions that keep their phase. The largest gain was 0.09 J/m², or 8% of their mean surface energy. The records give the forms so found, but a film with no such start may have missed as much."], "members": [{"member": "monoclinic (P2₁/c), (-111)", "note": "It lies on another cut of the crystal than the one that breaks the fewest bonds, on which it ended higher or left its phase. Its cut leaves part of a rumpled layer on each face, so each of its layers here joins parts of two. Like films may lie on either cut, and a difference between them can be mainly due to that. The bare film that its change counts from lies on another cut of the crystal, so that change includes rearranging the film from one cut to the other. Its cut leaves two unlike faces.", "r²SCAN+rVV10": -1.716, "r²SCAN": -1.665, "PBEsol": -1.473, "LDA": -1.701, "one-shot HSE06": -1.492, "HSE06": -1.497}, {"member": "monoclinic (P2₁/c), (111)", "note": "A film that we count as having left this phase is 0.14 J/m² lower in r²SCAN+rVV10. Any faces with which it leaves its phase are passed over, so its faces needn't be those that it has at other thicknesses.", "r²SCAN+rVV10": -1.803, "r²SCAN": -1.722, "PBEsol": -1.52, "LDA": -1.824, "one-shot HSE06": -1.509, "HSE06": -1.515}, {"member": "polar orthorhombic (Pca2₁), (111)", "note": "It narrowly fails our marks, and is counted as having left its phase, though it may only be a distorted form of that.", "r²SCAN+rVV10": -1.839, "r²SCAN": -1.766, "PBEsol": -1.554, "LDA": -1.846, "one-shot HSE06": -1.558, "HSE06": -1.563}, {"member": "tetragonal (P4₂/nmc), (101)", "note": "It has left its phase, as it was cut.", "r²SCAN+rVV10": -1.892, "r²SCAN": -1.853, "PBEsol": -1.636, "LDA": -1.888, "one-shot HSE06": -1.71, "HSE06": -1.713}], "agreement": {"margin": 0.03, "all methods": {"on_each_member's_sign": {"agree": 4, "disagree": 0}, "on_each_pair's_order": {"agree": 4, "disagree": 0, "too_close_to_tell": 2}}, "r²SCAN against r²SCAN+rVV10": {"on_each_member's_sign": {"agree": 4, "disagree": 0}, "on_each_pair's_order": {"agree": 6, "disagree": 0}, "mean_difference": 0.061, "mean_absolute_difference_as_percent_of_the_mean_size": 3.4, "mean_absolute_difference_in_changes_between_members_as_percent_of_their_mean_size": 26.2}, "PBEsol against r²SCAN+rVV10": {"on_each_member's_sign": {"agree": 4, "disagree": 0}, "on_each_pair's_order": {"agree": 6, "disagree": 0}, "mean_difference": 0.267, "mean_absolute_difference_as_percent_of_the_mean_size": 14.7, "mean_absolute_difference_in_changes_between_members_as_percent_of_their_mean_size": 27.1}, "LDA against r²SCAN+rVV10": {"on_each_member's_sign": {"agree": 4, "disagree": 0}, "on_each_pair's_order": {"agree": 5, "disagree": 0, "too_close_to_tell": 1}, "mean_difference": -0.00225, "mean_absolute_difference_as_percent_of_the_mean_size": 0.6, "mean_absolute_difference_in_changes_between_members_as_percent_of_their_mean_size": 21.1}, "one-shot HSE06 against r²SCAN+rVV10": {"on_each_member's_sign": {"agree": 4, "disagree": 0}, "on_each_pair's_order": {"agree": 5, "disagree": 0, "too_close_to_tell": 1}, "mean_difference": 0.245, "mean_absolute_difference_as_percent_of_the_mean_size": 13.5, "mean_absolute_difference_in_changes_between_members_as_percent_of_their_mean_size": 69.7}, "HSE06 against r²SCAN+rVV10": {"on_each_member's_sign": {"agree": 4, "disagree": 0}, "on_each_pair's_order": {"agree": 5, "disagree": 0, "too_close_to_tell": 1}, "mean_difference": 0.24, "mean_absolute_difference_as_percent_of_the_mean_size": 13.3, "mean_absolute_difference_in_changes_between_members_as_percent_of_their_mean_size": 68.1}}}, {"quantity": "the mean surface stress, in N/m", "methods_and_checks": ["Single points, in VASP unless another code is named, on r²SCAN+rVV10 structures that the learned potential PET-MAD searched, at 0 K with static nuclei. One-shot HSE06 is HSE06's energy and levels on r²SCAN+rVV10's orbitals, without self-consistency. It hasn't been checked against measurements. A search with twice the effort, from another seed, found a lower form, by over 0.02 J/m², in 3 of 34 films with an ending or moved ions that keep their phase. The largest gain was 0.09 J/m², or 8% of their mean surface energy. The records give the forms so found, but a film with no such start may have missed as much."], "members": [{"member": "monoclinic (P2₁/c), (-111)", "note": "It lies on another cut of the crystal than the one that breaks the fewest bonds, on which it ended higher or left its phase. Its cut leaves part of a rumpled layer on each face, so each of its layers here joins parts of two. Like films may lie on either cut, and a difference between them can be mainly due to that. The bare film that its change counts from lies on another cut of the crystal, so that change includes rearranging the film from one cut to the other. Its cut leaves two unlike faces.", "r²SCAN+rVV10": 0.15}, {"member": "monoclinic (P2₁/c), (111)", "note": "A film that we count as having left this phase is 0.14 J/m² lower in r²SCAN+rVV10. Any faces with which it leaves its phase are passed over, so its faces needn't be those that it has at other thicknesses.", "r²SCAN+rVV10": -0.55}, {"member": "polar orthorhombic (Pca2₁), (111)", "note": "It narrowly fails our marks, and is counted as having left its phase, though it may only be a distorted form of that."}, {"member": "tetragonal (P4₂/nmc), (101)", "note": "It has left its phase, as it was cut."}]}]}